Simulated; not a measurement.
{"formula": "BaTi2O5", "space_group": "C2", "property": "electric field gradients and quadrupole couplings", "method": {"name": "r²SCAN", "program": "dft", "known_error": "In our tests on 74 crystals, 83 quadrupole couplings of various elements lay typically 10% from the measured ones, and within 25% four times in five, though small ones can be far off."}, "notes": ["The gradients are for atoms at rest. Vzz is the tensor's principal value of largest size. A coupling is the size of eQVzz/h, for the isotope's tabulated quadrupole moment Q (Stone, IAEA, INDC(NDS)-0833, 2021). A site's number counts its element's sites in the structure's order.", "The remaining notes are on the crystal's structure and ground state.", "The gap in r²SCAN is typically 20 to 30% too narrow, by our tests."], "caution": "Some of these results are doubtful; see the notes after them.", "structure": {"cell": {"a": 16.902, "b": 3.926, "c": 9.475, "beta": 102.98}, "sites": [["Ba", "2a", 0, 0, 0], ["Ba", "4c", 0.1317, 0.9979, 0.4836], ["Ti", "4c", 0.0387, 0.4714, 0.7095], ["Ti", "4c", 0.1665, 0.5054, 0.1955], ["Ti", "4c", 0.2064, 0.5098, 0.8729], ["O", "2b", 0, 0.51, 0.5], ["O", "4c", 0.035, 0.0162, 0.7093], ["O", "4c", 0.0577, 0.5111, 0.2111], ["O", "4c", 0.1084, 0.5051, 0.9263], ["O", "4c", 0.1525, 0.5059, 0.6858], ["O", "4c", 0.1753, 0.0065, 0.1627], ["O", "4c", 0.2109, 0.5032, 0.3776], ["O", "4c", 0.2352, 0.0073, 0.8991]], "relaxed_in": "r²SCAN", "starting_structure": "a measured one from the Crystallography Open Database"}, "values": {"sites": {"Ba1": {"Vzz_1e21_V_per_m2": -3.42, "asymmetry": 0.58, "isotope": "137Ba", "quadrupole_coupling_size_MHz": 19.5, "highest_NQR_line_MHz": 10.3}, "Ba2": {"Vzz_1e21_V_per_m2": -5.37, "asymmetry": 0.59, "isotope": "137Ba", "quadrupole_coupling_size_MHz": 30.6, "highest_NQR_line_MHz": 16.2}, "Ti1": {"Vzz_1e21_V_per_m2": 4.27, "asymmetry": 0.53, "Vzz_axis": "at 90° to its shortest bond (to O)", "isotope": "49Ti", "quadrupole_coupling_size_MHz": 25.5, "highest_NQR_line_MHz": 5.31}, "Ti2": {"Vzz_1e21_V_per_m2": -1.73, "asymmetry": 0.64, "Vzz_axis": "at 81° to its shortest bond (to O)", "isotope": "49Ti", "quadrupole_coupling_size_MHz": 10.3, "highest_NQR_line_MHz": 2.12}, "Ti3": {"Vzz_1e21_V_per_m2": 4.25, "asymmetry": 0.74, "Vzz_axis": "along b", "isotope": "49Ti", "quadrupole_coupling_size_MHz": 25.4, "highest_NQR_line_MHz": 5.12}, "O1": {"Vzz_1e21_V_per_m2": -4.2, "asymmetry": 0.34, "isotope": "17O", "quadrupole_coupling_size_MHz": 2.6, "highest_NQR_line_MHz": 0.763}, "O2": {"Vzz_1e21_V_per_m2": 0.55, "asymmetry": 0.62, "isotope": "17O", "quadrupole_coupling_size_MHz": 0.34, "highest_NQR_line_MHz": 0.096}, "O3": {"Vzz_1e21_V_per_m2": 1.87, "asymmetry": 0.48, "isotope": "17O", "quadrupole_coupling_size_MHz": 1.16, "highest_NQR_line_MHz": 0.333}, "O4": {"Vzz_1e21_V_per_m2": 2.34, "asymmetry": 0.25, "isotope": "17O", "quadrupole_coupling_size_MHz": 1.45, "highest_NQR_line_MHz": 0.43}, "O5": {"Vzz_1e21_V_per_m2": 0.9, "asymmetry": 0.99, "isotope": "17O", "quadrupole_coupling_size_MHz": 0.556, "highest_NQR_line_MHz": 0.148}, "O6": {"Vzz_1e21_V_per_m2": -3.3, "asymmetry": 0.61, "isotope": "17O", "quadrupole_coupling_size_MHz": 2.04, "highest_NQR_line_MHz": 0.577}, "O7": {"Vzz_1e21_V_per_m2": 0.62, "asymmetry": 0.7, "isotope": "17O", "quadrupole_coupling_size_MHz": 0.383, "highest_NQR_line_MHz": 0.107}, "O8": {"Vzz_1e21_V_per_m2": 2.86, "asymmetry": 0.47, "isotope": "17O", "quadrupole_coupling_size_MHz": 1.77, "highest_NQR_line_MHz": 0.511}}}, "ground_state": {"method": "r²SCAN", "program": "dft", "energy_above_hull_meV_per_atom": 5, "magnetic_order": "none"}, "notes_on_the_results": {"notes": ["Where the asymmetry is near 1, Vzz's sign and axis say little."]}, "run_times": {"this_property": ["r²SCAN single point with electric field gradients (24 atoms, 144 k-points): 29 s on 16 vCPUs (AMD EPYC)."]}}